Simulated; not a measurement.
{"formula": "RbCd(SCN)3", "space_group": "P2_1/c", "property": "band gap", "method": {"name": "HSE06, without phonons or spin–orbit coupling, but for the values that name the coupling", "program": "dft", "known_error": "In our tests on crystals other than halides to which it gave 4 to 6 eV, HSE06 missed 14 measured band gaps by 0.4 eV on average, nearly always too narrow, and 28 edges of absorption by as much, either way."}, "values": {"band_gap_eV": 4.48, "gap_type": "direct", "valence_top_at": "Γ", "conduction_bottom_at": "Γ", "least_direct_gap_eV": 4.48, "band_gap_with_spin_orbit_eV": 4.48}, "structure": {"cell": {"a": 5.72, "b": 13.397, "c": 13.663, "beta": 111.79}, "sites": [["Rb", "4e", 0.0953, 0.2126, 0.2138], ["Cd", "2a", 0, 0, 0], ["Cd", "2d", 0.5, 0, 0.5], ["C", "4e", 0.0685, 0.5956, 0.0905], ["C", "4e", 0.356, 0.5536, 0.7437], ["C", "4e", 0.4914, 0.6278, 0.4918], ["N", "4e", 0.1058, 0.0567, 0.3999], ["N", "4e", 0.2651, 0.4973, 0.6742], ["N", "4e", 0.284, 0.5977, 0.46], ["S", "4e", 0.2233, 0.1729, 0.9666], ["S", "4e", 0.3063, 0.6541, 0.0785], ["S", "4e", 0.4823, 0.6313, 0.8413]], "relaxed_in": "r²SCAN", "starting_structure": "a measured one from the Crystallography Open Database"}, "ground_state": {"method": "r²SCAN", "program": "dft", "energy_above_hull_meV_per_atom": 202, "band_gap_eV": 3.77, "magnetic_order": "none"}, "notes_on_the_results": {"notes": ["Spin–orbit coupling doesn't change the gap in r²SCAN on this structure, and so is taken not to change HSE06's."]}, "run_times": {"this_property": ["HSE06 single point with band energies (44 atoms, 6 k-points, bands at 7 k-points): 39 s on 32 vCPUs (Intel Xeon).", "r²SCAN+SOC single point with band energies (44 atoms, 12 k-points, with a search for the band edges over many further k-points): 55 s on 16 vCPUs (Intel Xeon).", "Together these used 35 vCPU-minutes.", "Of these, the runs added for a study of the band edges with spin–orbit coupling (methods run: r²SCAN+SOC) used 15 vCPU-minutes.", "A calculation may also rest on runs that weren't added for it."]}}